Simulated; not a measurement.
{"formula": "La12InSn3", "space_group": "P4/mmm", "property": "orbital make-up of the electronic states", "method": {"name": "r²SCAN, with Löwdin's projections of the states", "program": "our DFT code", "known_error": "In our tests on 61 crystals, our DFT code and VASP agreed within 0.05 eV on a centre and 1 point on a share nine times in ten, but another choice of orbitals often changes a share by 10 to 60% of itself, and typically moves a centre by 0.1 eV, or by 0.3 for an early metal's d and 0.7 for a metal's p."}, "notes": ["Our DFT code projects the states on free atoms' orbitals, made orthogonal by Löwdin's method, and our own script averages over energy, so counts and shares are approximate.", "A shell's centre is the mean energy of the middle 80% of its filled states, over all its element's atoms, and its marks are the means around their 10% and 90% points. Its count includes its share of the bonds, so a formally empty shell has one too.", "Energies are from the Fermi level, and states are counted down to −12 eV, or −17 for La 5d, In 5s, In 5p, Sn 5s and Sn 5p. A shell may have gaps between its marks, so its centre is a mean and needn't be a level. Weight in a distant band can pull a mark far out, and the centre too.", "Densities of states are of both spins, and are converged to about 5%, except beside narrow peaks and in dips. Those at the Fermi level are averaged over about 0.1 eV, so beside a steep edge they take in its tail.", "The rest of the states lies in shells that aren't named, such as most elements' outer s, or in no orbital, as between the atoms. Most metals' empty p shells aren't projected on, so their neighbours' counts and shares take in part of that weight.", "The d shell of La is wide enough to take in part of the neighbours' states, so its weight in the filled states and at the Fermi level can be too high.", "The f shell of La is empty in the free atom, so its count is mixed in from other states, and its weight in the filled states and at the Fermi level depends much on the projection.", "These states are calculated without spin–orbit coupling, which would split In 5p and Sn 5p."], "caution": "The crystal's structure or ground state is in some doubt; see the notes after the results.", "values": {"filled_shells": {"La 5d": {"electrons_per_atom": 2.3, "centre_eV": -1.18, "lower_mark_eV": -3.6, "upper_mark_eV": -0.2}, "La 4f": {"electrons_per_atom": 0.1, "centre_eV": -0.86, "lower_mark_eV": -2.3, "upper_mark_eV": -0.1}, "In 5s": {"electrons_per_atom": 1.2, "centre_eV": -5.19, "lower_mark_eV": -5.4, "upper_mark_eV": -4.5}, "In 5p": {"electrons_per_atom": 2.2, "centre_eV": -1.15, "lower_mark_eV": -2.1, "upper_mark_eV": -0.4}, "Sn 5s": {"electrons_per_atom": 1.3, "centre_eV": -7.09, "lower_mark_eV": -7.3, "upper_mark_eV": -6.7}, "Sn 5p": {"electrons_per_atom": 2.9, "centre_eV": -1.87, "lower_mark_eV": -2.6, "upper_mark_eV": -1.0}}, "states_at_the_fermi_level_per_eV_per_atom": 1.16, "mean_states_per_eV_per_atom_in_ranges_from_the_fermi_level": {"−1.5 to 0 eV": 1.01, "−0.3 to 0 eV": 1.15, "0 to 0.3 eV": 1.16, "0 to 1.5 eV": 1.37}, "shares_at_the_fermi_level_percent": {"La 5d": 78, "La 4f": 9, "Sn 5p": 4, "In 5p": 2, "the rest": 7}, "states_at_the_fermi_level_per_eV_per_atom_of_its_element": {"La 5d": 1.21, "La 4f": 0.13, "In 5s": 0.014, "In 5p": 0.31, "Sn 5s": 0.012, "Sn 5p": 0.27}}, "structure": {"cell": {"a": 5.063, "c": 20.197}, "sites": [["La", "1a", 0, 0, 0], ["La", "1b", 0, 0, 0.5], ["La", "2g", 0, 0, 0.2507], ["La", "4i", 0, 0.5, 0.1265], ["La", "4i", 0, 0.5, 0.3755], ["In", "1c", 0.5, 0.5, 0], ["Sn", "1d", 0.5, 0.5, 0.5], ["Sn", "2h", 0.5, 0.5, 0.2505]], "relaxed_in": "r²SCAN", "starting_structure": "a calculated one from the Alexandria database"}, "ground_state": {"method": "r²SCAN", "program": "our DFT code", "energy_above_hull_meV_per_atom": 0, "magnetic_order": "ferromagnetic", "kind_of_order_is_decided_in_this_method": false}, "notes_on_the_results": {"notes": ["Within 1.5 eV of the Fermi level the density of states, per eV and atom and averaged over about 0.1 eV, is highest (1.84) at +1.00 eV. Within 1.5 eV of the Fermi level it is lowest (0.81) at −0.60 eV.", "The remaining notes are on the crystal's structure and ground state.", "The magnetic order is undecided, since the lowest states are too close to rank with confidence. DFT often gives a metal weak moments that the real one lacks, so this one's may not be real."]}, "run_times": {"this_property": ["Our DFT code, r²SCAN single point with density of states (16 atoms, 147 k-points, 676-point k-mesh for the density of states, spin-polarised): 2.0 min on 16 vCPUs (AMD EPYC)."]}}